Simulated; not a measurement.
{"formula": "Na2LiCaCl5", "space_group": "Cmc2_1", "property": "Bader charges", "method": {"name": "r²SCAN+rVV10, with Bader's analysis of the density", "program": "our DFT code", "known_error": "In our tests on over 100 crystals, our DFT code's and VASP's mean charges of an element differed by 0.01 e in the median, and by about 0.3 e at most, in perchlorates, where our DFT code's match a calculation with all the electrons."}, "notes": ["Sites are numbered by element in the order of the structure's list, and are given only where an element's atoms differ by 0.05 e or more.", "A Bader charge is not an oxidation state: in a salt it's usually smaller, and in an alloy it also counts how the atoms share the space.", "Our own script averages the atoms' charges, and gives any maximum of the density on a bond between two like atoms of a non-metal or metalloid to those atoms.", "The remaining notes are on the crystal's structure and ground state.", "The gap of a halide in r²SCAN+rVV10 is typically 25 to 35% too narrow, by our tests."], "caution": "The crystal's structure or ground state is in some doubt; see the notes after the results.", "values": {"mean_charges_e": {"Na": 0.9, "Li": 0.9, "Ca": 1.58, "Cl": -0.85}, "charges_of_unlike_sites_e": {"Cl1": -0.86, "Cl2": -0.84, "Cl3": -0.83, "Cl4": -0.86, "Cl5": -0.88}, "mean_basin_volumes_Å3": {"Na": 10.2, "Li": 3.5, "Ca": 12.7, "Cl": 34.2}}, "structure": {"cell": {"a": 3.946, "b": 16.55, "c": 12.736}, "sites": [["Na", "4a", 0, 0.0816, 0], ["Na", "4a", 0, 0.1242, 0.3297], ["Li", "4a", 0, 0.4468, 0.2268], ["Ca", "4a", 0, 0.2154, 0.6221], ["Cl", "4a", 0, 0.0534, 0.6284], ["Cl", "4a", 0, 0.2993, 0.267], ["Cl", "4a", 0, 0.2761, 0.9755], ["Cl", "4a", 0, 0.3746, 0.6542], ["Cl", "4a", 0, 0.4958, 0.8897]], "relaxed_in": "r²SCAN+rVV10", "starting_structure": "a calculated one from the Alexandria database"}, "ground_state": {"method": "r²SCAN+rVV10", "program": "our DFT code", "energy_above_hull_meV_per_atom": 49, "magnetic_order": "none"}, "notes_on_the_results": {"notes": ["The remaining notes are on the crystal's structure and ground state.", "The crystal's relaxation moved far from the starting structure."]}, "run_times": {"this_property": ["Our DFT code, r²SCAN+rVV10 single point with Bader charges (18 atoms, 120 k-points): 26 s on 16 vCPUs (Intel Xeon)."]}}